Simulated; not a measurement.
{"formula": "Ag14AlSn", "space_group": "Amm2", "property": "Bader charges", "method": {"name": "r²SCAN, with Bader's analysis of the density", "program": "our DFT code", "known_error": "In our tests on over 100 crystals, our DFT code's and VASP's mean charges of an element differed by 0.01 e in the median, and by about 0.3 e at most, in perchlorates, where our DFT code's match a calculation with all the electrons."}, "notes": ["Sites are numbered by element in the order of the structure's list, and are given only where an element's atoms differ by 0.05 e or more.", "A Bader charge is not an oxidation state: in a salt it's usually smaller, and in an alloy it also counts how the atoms share the space.", "Our own script averages the atoms' charges, and gives any maximum of the density on a bond between two like atoms of a non-metal or metalloid to those atoms.", "Electrons between the atoms, as in an electride, count as an atom's unless the density has a maximum there.", "The values leave out spin–orbit coupling.", "The remaining notes are on the crystal's structure and ground state.", "r²SCAN puts grey tin, the reference for Sn, about 0.1 eV per atom too far below white tin, the metal (against the real difference in Mehl et al., arXiv:2010.07168). So a metal's formation energy can be about 0.1 eV too high for each Sn atom, as our fit to measured intermetallics also finds, with a wide scatter. That changes its energy above the hull only where elemental Sn is a competing phase."], "structure": {"cell": {"a": 9.489, "b": 5.879, "c": 10.077}, "sites": [["Ag", "2a", 0, 0, 0], ["Ag", "2a", 0, 0, 0.5004], ["Ag", "4c", 0.2442, 0, 0.1671], ["Ag", "4c", 0.252, 0, 0.6695], ["Ag", "4d", 0, 0.2481, 0.75], ["Ag", "4e", 0.5, 0.2485, 0.0846], ["Ag", "8f", 0.2487, 0.2456, 0.9182], ["Al", "2b", 0.5, 0, 0.8339], ["Sn", "2b", 0.5, 0, 0.3349]], "relaxed_in": "r²SCAN", "starting_structure": "a calculated one from the Alexandria database"}, "values": {"mean_charges_e": {"Ag": -0.07, "Al": 0.87, "Sn": 0.1}, "charges_of_unlike_sites_e": {"Ag1": -0.01, "Ag2": -0.02, "Ag3": -0.01, "Ag4": -0.08, "Ag5": 0.0, "Ag6": -0.18, "Ag7": -0.1}, "mean_basin_volumes_Å3": {"Ag": 17.7, "Al": 13.0, "Sn": 20.6}}, "ground_state": {"method": "r²SCAN", "program": "our DFT code", "energy_above_hull_meV_per_atom": 34, "magnetic_order": "none"}, "run_times": {"this_property": ["Our DFT code, r²SCAN single point with Bader charges (16 atoms, 864 k-points): 1.9 min on 16 vCPUs (Intel Xeon)."]}}